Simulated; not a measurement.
{"formula": "Ca2Ni3Si2", "space_group": "C2/m", "property": "relaxed structure and formation energy", "method": {"name": "r²SCAN", "program": "dft", "known_error": "On alloys and other crystals with few anions or none in our tests, it missed measured formation enthalpies by 0.05 eV per atom and volumes by 1.5% on average. Its competing phases and elements may have used any of our builds. Put on one zero, their energies agreed within 0.13 meV per atom in nine of ten, but about one magnetic run in fifty ended in another state."}, "notes": ["A learned potential took the relaxation's first steps, and DFT finished it. No distortion of lower symmetry was looked for, except any that an order of spins or orbitals brings, so the crystal may be unstable against one.", "The hull is built from a list of measured and predicted phases of these elements, in the same method. Most of those were relaxed by a learned potential and then loosely by DFT, which in a few left the potential's cell as it was.", "In our tests the cohesive energies of 22 transition metals missed by 0.4 eV per atom on average, and a compound carries its elements' errors in proportion.", "The states at the Fermi level are averaged over about 0.1 eV.", "A label such as Ni1 counts that element's sites, in the structure's order.", "The formation energy is relative to fcc Ca, ferromagnetic fcc Ni and diamond Si."], "values": {"formation_energy_eV_per_atom": -0.516, "energy_above_hull_meV_per_atom": 52, "cohesive_energy_eV_per_atom": 4.44, "band_gap_eV": 0.0, "states_at_fermi_level_per_eV_per_atom": 0.49, "unenhanced_sommerfeld_coefficient_mJ_per_K2_per_mol_of_atoms": 1.15, "density_g_per_cm3": 4.39, "volume_Å3_per_atom": 16.87, "magnetic_order": "none", "dimensions_of_bonding": 3, "is_polar": false, "nearest_neighbours_Å": {"Ni–Si": 2.25, "Ca–Ni": 2.94}, "neighbours": {"Ca": "8 Ni at 2.94 to 3.45 Å, 5 Si at 2.94 to 3.51 Å and 5 Ca (1 at 3.23, 2 at 3.56 and 2 at 3.77 Å)", "Ni1": "4 Si at 2.40 Å, 2 Ni at 2.51 Å and 6 Ca (4 at 3.25 and 2 at 3.45 Å)", "Ni2": "3 Si (2 at 2.25 and 1 at 2.34 Å), 3 Ni (1 at 2.51 and 2 at 2.53 Å) and 5 Ca (1 at 2.94, 2 at 3.00 and 2 at 3.39 Å)", "Si": "5 Ni (2 at 2.25, 1 at 2.34 and 2 at 2.40 Å), 4 Ca (1 at 2.94, 2 at 3.07 and 1 at 3.13 Å) and 1 Si at 2.96 Å [1 more Ca at 3.51 Å]"}, "lowest_mixture_of_other_formulas": [{"formula": "CaNi2Si", "space_group": "P6_3/mmc", "share_of_atoms": 0.571, "formation_energy_eV_per_atom": -0.546, "structure_is_from": "the Materials Project"}, {"formula": "CaNiSi", "space_group": "P2_1/c", "share_of_atoms": 0.429, "formation_energy_eV_per_atom": -0.596, "structure_is_by_analogy": true}], "energy_above_that_mixture_meV_per_atom": 52}, "structure": {"cell": {"a": 10.716, "b": 3.771, "c": 6.641, "beta": 118.34}, "sites": [["Ca", "4i", 0.3649, 0, 0.2468], ["Ni", "2a", 0, 0, 0], ["Ni", "4i", 0.1611, 0, 0.4246], ["Si", "4i", 0.3684, 0, 0.7777]], "relaxed_in": "r²SCAN", "before_relaxation": {"source": "a calculated one from the Alexandria database", "space_group": "C2/m", "cell": {"a": 10.714, "b": 3.77, "c": 6.762, "beta": 118.31}, "sites": [["Ca", "4i", 0.3667, 0, 0.2433], ["Ni", "2a", 0, 0, 0], ["Ni", "4i", 0.1582, 0, 0.4239], ["Si", "4i", 0.3646, 0, 0.7789]]}}, "notes_on_the_results": {"notes": ["Another structure of this formula, one built by analogy with a form of Ca₂Ni₃Ge₂, in space group Pmma, lies 43 meV per atom below the crystal. That structure has a formation energy of −0.559 eV per atom and 17.2 Å³ per atom, and is listed with 14 atoms in its primitive cell. On its own mesh of k-points, that structure's gap is zero in r²SCAN.", "No lower state came from starting with parallel or opposed spins."]}, "run_times": {"relaxation_and_ground_state": ["The learned potential PET-OMat, first guess at the structure, which DFT may not use (7 atoms): 9 s on 4 vCPUs (AMD EPYC).", "r²SCAN single point, 9 runs (7 atoms): from 12 s (288 k-points, light settings) to 59 s (288 k-points, spin-polarised, light settings) on 4 vCPUs (Intel Xeon), summing to 4.1 min.", "r²SCAN single point, 4 runs: from 5 s (7 atoms, 800 k-points) to 32 s (14 atoms, 144 k-points, spin-polarised, light settings) on 16 vCPUs, summing to 57 s.", "r²SCAN relaxation (7 atoms, 360 k-points, 6 steps): 6 s on 16 vCPUs (AMD EPYC).", "r²SCAN single point with band energies (7 atoms, 432 k-points, bands at 502 k-points): 10 s on 16 vCPUs (AMD EPYC).", "Together these used 37 vCPU-minutes."]}}